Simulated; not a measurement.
{"material": "amorphous Mg₀.₆Zr₀.₄O₁.₄ on Ga₂AsP", "family": "amorphous insulators on silicon, germanium and other cubic channels", "design": {"channel": "Ga2AsP", "host": "Mg", "guest": "Zr", "share": 0.4, "nitrogen": 0}, "what": "one periodic stack of amorphous Mg₀.₆Zr₀.₄O₁.₄ and Ga₂AsP(001), with two interfaces", "formula": "Ga48Mg34Zr23As20O92P20", "method": "A stack is periodic, with two abrupt interfaces on Ga₂AsP(001), and has no native oxide, interlayer, hydrogen or fixed charge. Both of the channel's faces end in Ga. The insulator has just enough extra anions to take the electrons of the faces' cut bonds. The channel is an unstrained, ordered cell of eight atoms, and not a random alloy. The insulator was melted and quenched between the faces by the learned potential PET-MAD, with every mass set to 25 u, under restraints that keep the channel whole, its back bonds free of anions, the anions apart and the film unpolarised. Then r²SCAN relaxed it for up to about eight steps at one k-point, with the channel's inner planes held, and lined up the two sides by the potentials at their atoms. The insulator's edges are medians over 6 cells of the glass alone, which PET-MAD quenched and r²SCAN relaxed. They are from PBE0 with 1/ε∞ of exact exchange, in one snapshot of PET-MAD's zero-point and 300 K vibrations. The channel's edges are HSE06's at r²SCAN's lattice, with the valence edge raised as spin–orbit coupling raises r²SCAN's. The code is our DFT code, but for the channel's lattice and spin–orbit shift and the glass's ε∞, which are VASP's.", "check_against_measurements": {"summary": "This method failed its check, against internal photoemission from one group on 12 channels and photoemission from seven groups on silicon. Between channels, a change in the insulator's conduction edge over the channel's valence edge was 0.68 eV off (root mean square), where 0.5 was allowed and predicting no change gives 0.70. A change of insulator was 0.69 eV off for electrons, against 0.64, and 0.87 for holes, against 0.92. Without silica, both were about twice as far off as predicting no change. Against internal photoemission, the conduction edges of insulators other than silica lay 0.5 eV too low on silicon, on average, and 0.5 eV too high on germanium. Barriers for holes were 0.7 eV too high on average, and Al₂O₃'s and HfO₂'s on silicon 0.9 to 2.3 eV too high. Nine of the alloy channels weren't compared, SiGe among them. The channel's gap, which the barrier for electrons subtracts, is unchecked, as are the density, the permittivity and the bonds.", "properties": {}}, "caveats": ["The potential feels no long-range field, and it sets where the ions near the interface end up, and so the interface's dipole. Melting eight pairs again in r²SCAN moved their mean barriers by up to 0.7 eV, and the standard errors leave that out.", "A stack has a gap if r²SCAN gives it over 0.3 eV at its one k-point. The others are averaged in, and the mean is unsound if they are the majority.", "By our own rule, a cell is partly crystallised if its cations' strongest Bragg peak is over half a perfect crystal's. Glassy ones have 0.15 to 0.4 of it, and some lie between.", "The hybrid's gaps of these glasses can miss those of real films by about 2 eV either way. Silica's is 9.9 eV against a measured 8.9 (Afanas'ev and Stesmans, 2000)."], "this_stack": {"electron_barrier_ev": 1.842, "hole_barrier_ev": 2.361, "r2scan_gap_at_one_k_point_ev": 1.993}, "mean_of_all_stacks": {"electron_barrier_ev": 1.433, "hole_barrier_ev": 2.771, "percent_with_a_gap": 100.0}, "partly_crystallised": false, "strongest_bragg_peak_of_the_cations": 0.221, "mean_atom_of_the_channel_faces": {"bonds_to_insulator_anions": 1.938, "bonds_to_insulator_cations": 0.25, "bonds_along_the_face": 0.0, "share_with_under_four_bonds": 0.062}, "largest_force_left_ev_angstrom": 0.053, "quench_ps": 14.1, "structure_from_learned_potential": {"lattice_angstrom": [[11.115, 0.0, 0.0], [0.0, 11.115, 0.0], [0.0, 0.0, 31.694]], "sites_fractional": [["Ga", 0.9947, 0.9625, 0.4528], ["Ga", 0.2424, 0.2862, 0.4355], ["Ga", 0.0191, 0.5383, 0.4294], ["Ga", 0.2359, 0.7412, 0.4402], ["Ga", 0.5272, 0.0352, 0.4393], ["Ga", 0.7455, 0.2418, 0.4422], ["Ga", 0.4652, 0.4618, 0.4257], ["Ga", 0.7626, 0.7713, 0.4417], ["P", 0.121, 0.3902, 0.3889], ["As", 0.3652, 0.13, 0.3988], ["P", 0.1223, 0.8749, 0.3982], ["As", 0.3802, 0.6362, 0.3945], ["P", 0.632, 0.3725, 0.3945], ["As", 0.8908, 0.1211, 0.4031], ["P", 0.6296, 0.8865, 0.3971], ["As", 0.8695, 0.6442, 0.3913], ["Ga", 0.0036, 0.2487, 0.3516], ["Ga", 0.2451, 0.0015, 0.3529], ["Ga", 0.0087, 0.7569, 0.3495], ["Ga", 0.2515, 0.5082, 0.3487], ["Ga", 0.5007, 0.2461, 0.3514], ["Ga", 0.7545, 0.006, 0.3532], ["Ga", 0.5136, 0.7588, 0.3512], ["Ga", 0.7465, 0.5042, 0.3505], ["P", 0.125, 0.125, 0.3069], ["As", 0.375, 0.375, 0.3069], ["P", 0.125, 0.625, 0.3069], ["As", 0.375, 0.875, 0.3069], ["P", 0.625, 0.125, 0.3069], ["As", 0.875, 0.375, 0.3069], ["P", 0.625, 0.625, 0.3069], ["As", 0.875, 0.875, 0.3069], ["Ga", 0.0044, 0.0, 0.263], ["Ga", 0.2456, 0.25, 0.263], ["Ga", 0.0044, 0.5, 0.263], ["Ga", 0.2456, 0.75, 0.263], ["Ga", 0.5044, 0.0, 0.263], ["Ga", 0.7456, 0.25, 0.263], ["Ga", 0.5044, 0.5, 0.263], ["Ga", 0.7456, 0.75, 0.263], ["P", 0.125, 0.375, 0.2192], ["As", 0.375, 0.125, 0.2192], ["P", 0.125, 0.875, 0.2192], ["As", 0.375, 0.625, 0.2192], ["P", 0.625, 0.375, 0.2192], ["As", 0.875, 0.125, 0.2192], ["P", 0.625, 0.875, 0.2192], ["As", 0.875, 0.625, 0.2192], ["Ga", 0.0044, 0.25, 0.1754], ["Ga", 0.2456, 0.0, 0.1754], ["Ga", 0.0044, 0.75, 0.1754], ["Ga", 0.2456, 0.5, 0.1754], ["Ga", 0.5044, 0.25, 0.1754], ["Ga", 0.7456, 0.0, 0.1754], ["Ga", 0.5044, 0.75, 0.1754], ["Ga", 0.7456, 0.5, 0.1754], ["P", 0.125, 0.125, 0.1315], ["As", 0.375, 0.375, 0.1315], ["P", 0.125, 0.625, 0.1315], ["As", 0.375, 0.875, 0.1315], ["P", 0.625, 0.125, 0.1315], ["As", 0.875, 0.375, 0.1315], ["P", 0.625, 0.625, 0.1315], ["As", 0.875, 0.875, 0.1315], ["Ga", 0.0102, 0.9949, 0.0843], ["Ga", 0.2455, 0.2459, 0.0883], ["Ga", 0.004, 0.5036, 0.0874], ["Ga", 0.2498, 0.7461, 0.0863], ["Ga", 0.4988, 0.0053, 0.0881], ["Ga", 0.7538, 0.2404, 0.09], ["Ga", 0.5055, 0.5035, 0.0879], ["Ga", 0.741, 0.7557, 0.0879], ["P", 0.1331, 0.3759, 0.0453], ["As", 0.3637, 0.117, 0.0415], ["P", 0.133, 0.8623, 0.039], ["As", 0.3845, 0.628, 0.0404], ["P", 0.6297, 0.3661, 0.0517], ["As", 0.8754, 0.1232, 0.0395], ["P", 0.6214, 0.8892, 0.0434], ["As", 0.8612, 0.6223, 0.0448], ["Ga", 0.0024, 0.2684, 0.0015], ["Ga", 0.2759, 0.9634, 0.9918], ["Ga", 0.9741, 0.7554, 0.999], ["Ga", 0.267, 0.4821, 0.0002], ["Ga", 0.498, 0.2584, 0.009], ["Ga", 0.6997, 0.0396, 0.9976], ["Ga", 0.5047, 0.7706, 0.9975], ["Ga", 0.7593, 0.4558, 0.0035], ["O", 0.3959, 0.8625, 0.9665], ["O", 0.6561, 0.2015, 0.5599], ["Mg", 0.472, 0.1934, 0.8604], ["O", 0.7561, 0.0105, 0.9429], ["Mg", 0.0175, 0.0624, 0.5499], ["O", 0.3608, 0.049, 0.857], ["O", 0.4857, 0.0668, 0.6084], ["O", 0.5961, 0.5559, 0.884], ["O", 0.0564, 0.4713, 0.6211], ["O", 0.9443, 0.2236, 0.5531], ["O", 0.2711, 0.0721, 0.6566], ["O", 0.5695, 0.508, 0.6233], ["Mg", 0.9687, 0.2556, 0.7679], ["O", 0.9221, 0.7782, 0.7275], ["O", 0.1528, 0.6738, 0.7883], ["O", 0.4936, 0.9518, 0.6792], ["O", 0.5888, 0.2102, 0.7002], ["O", 0.1289, 0.9684, 0.5869], ["Mg", 0.1735, 0.9122, 0.6577], ["O", 0.7483, 0.9042, 0.8248], ["Mg", 0.8053, 0.4623, 0.7787], ["Zr", 0.7964, 0.2945, 0.5788], ["O", 0.6053, 0.4787, 0.7061], ["Zr", 0.284, 0.3388, 0.7668], ["O", 0.8951, 0.153, 0.8128], ["O", 0.6855, 0.861, 0.751], ["Mg", 0.4388, 0.4619, 0.6726], ["Mg", 0.5159, 0.2199, 0.757], ["O", 0.4656, 0.714, 0.5684], ["O", 0.9029, 0.6053, 0.7985], ["Zr", 0.0944, 0.8609, 0.7521], ["Zr", 0.9687, 0.413, 0.6773], ["O", 0.8714, 0.7159, 0.5712], ["O", 0.0923, 0.9907, 0.7093], ["Zr", 0.9901, 0.5768, 0.5761], ["O", 0.3674, 0.9467, 0.558], ["O", 0.7008, 0.3434, 0.8072], ["Mg", 0.4645, 0.661, 0.8653], ["O", 0.8154, 0.32, 0.6404], ["Mg", 0.3879, 0.8225, 0.7053], ["O", 0.7865, 0.7674, 0.8915], ["Zr", 0.5202, 0.0712, 0.5431], ["O", 0.6142, 0.1608, 0.4643], ["Mg", 0.7102, 0.3292, 0.6931], ["Mg", 0.9564, 0.7866, 0.9039], ["O", 0.357, 0.2858, 0.901], ["O", 0.0667, 0.1813, 0.9565], ["Mg", 0.2262, 0.6414, 0.9098], ["O", 0.842, 0.4837, 0.8936], ["O", 0.2143, 0.9284, 0.7927], ["O", 0.406, 0.2796, 0.8063], ["Mg", 0.2719, 0.0745, 0.594], ["Mg", 0.2223, 0.0861, 0.8172], ["O", 0.0896, 0.4044, 0.8868], ["Zr", 0.9411, 0.047, 0.9365], ["Zr", 0.8242, 0.7658, 0.78], ["O", 0.0621, 0.6443, 0.8836], ["Zr", 0.9907, 0.5004, 0.9299], ["Mg", 0.2179, 0.1766, 0.9164], ["Zr", 0.4453, 0.1386, 0.6694], ["O", 0.8645, 0.3516, 0.7276], ["O", 0.1449, 0.28, 0.484], ["O", 0.3862, 0.3067, 0.6472], ["Mg", 0.6853, 0.1724, 0.9176], ["Zr", 0.4884, 0.4234, 0.9236], ["O", 0.068, 0.7605, 0.6408], ["O", 0.8868, 0.9519, 0.5622], ["O", 0.5872, 0.0897, 0.7849], ["O", 0.7753, 0.3201, 0.4931], ["O", 0.3329, 0.8156, 0.6388], ["Mg", 0.7139, 0.17, 0.8194], ["O", 0.137, 0.6175, 0.4585], ["Zr", 0.3783, 0.918, 0.8978], ["Zr", 0.0569, 0.5569, 0.8242], ["O", 0.4503, 0.8172, 0.7686], ["Zr", 0.9852, 0.3512, 0.5062], ["Mg", 0.7538, 0.5136, 0.5029], ["Mg", 0.3011, 0.771, 0.806], ["Mg", 0.5869, 0.2982, 0.5091], ["Mg", 0.2062, 0.6032, 0.7334], ["O", 0.6075, 0.7244, 0.9568], ["O", 0.8421, 0.57, 0.6635], ["O", 0.0815, 0.4787, 0.5334], ["Mg", 0.69, 0.9151, 0.8862], ["O", 0.3683, 0.3761, 0.4596], ["O", 0.2046, 0.4432, 0.811], ["O", 0.3505, 0.4885, 0.7308], ["O", 0.9705, 0.9608, 0.8855], ["O", 0.9157, 0.4799, 0.4694], ["O", 0.1651, 0.5492, 0.9597], ["O", 0.9724, 0.8816, 0.9626], ["Mg", 0.2025, 0.8821, 0.5344], ["O", 0.1286, 0.1717, 0.8614], ["O", 0.5255, 0.6984, 0.7004], ["O", 0.8625, 0.1981, 0.9026], ["O", 0.6043, 0.1668, 0.9759], ["O", 0.9712, 0.8573, 0.8008], ["O", 0.8544, 0.8836, 0.4734], ["O", 0.4325, 0.2135, 0.5253], ["Mg", 0.1823, 0.1437, 0.706], ["Mg", 0.9063, 0.9867, 0.8304], ["O", 0.3567, 0.2002, 0.726], ["Mg", 0.2662, 0.3986, 0.8666], ["O", 0.1151, 0.2969, 0.6748], ["O", 0.593, 0.3097, 0.8923], ["O", 0.292, 0.7664, 0.4946], ["Mg", 0.209, 0.6026, 0.5164], ["O", 0.9073, 0.3955, 0.9789], ["O", 0.3601, 0.5322, 0.8967], ["Zr", 0.7233, 0.6316, 0.923], ["Zr", 0.4881, 0.8725, 0.6137], ["Zr", 0.5784, 0.9216, 0.8002], ["O", 0.3005, 0.7721, 0.8759], ["O", 0.9645, 0.3863, 0.8111], ["O", 0.6457, 0.7841, 0.6393], ["Mg", 0.2896, 0.3161, 0.5241], ["O", 0.3121, 0.5283, 0.6297], ["O", 0.1303, 0.7022, 0.5626], ["O", 0.3231, 0.4838, 0.5417], ["O", 0.5894, 0.4702, 0.5268], ["O", 0.6185, 0.9013, 0.5579], ["O", 0.9137, 0.6542, 0.9522], ["O", 0.5285, 0.8441, 0.866], ["O", 0.4171, 0.6213, 0.8088], ["O", 0.2549, 0.0165, 0.9372], ["O", 0.5001, 0.9606, 0.4887], ["O", 0.0593, 0.5372, 0.7082], ["O", 0.7216, 0.6937, 0.4917], ["Zr", 0.7775, 0.8373, 0.5364], ["Zr", 0.223, 0.3602, 0.6253], ["O", 0.222, 0.771, 0.7146], ["O", 0.6263, 0.0831, 0.8684], ["O", 0.6528, 0.4746, 0.9597], ["Mg", 0.4463, 0.8217, 0.5192], ["Mg", 0.6311, 0.8611, 0.6955], ["Zr", 0.9795, 0.2665, 0.8598], ["Mg", 0.2254, 0.6838, 0.6208], ["Zr", 0.5174, 0.6115, 0.7579], ["Mg", 0.9742, 0.6791, 0.6828], ["O", 0.2216, 0.2451, 0.5783], ["O", 0.6839, 0.6168, 0.7774], ["O", 0.4029, 0.3823, 0.9813], ["O", 0.1439, 0.2157, 0.7659], ["Mg", 0.6961, 0.423, 0.861], ["O", 0.8526, 0.4578, 0.5551], ["Zr", 0.6632, 0.6088, 0.6619], ["Mg", 0.0025, 0.841, 0.5915], ["Zr", 0.4717, 0.538, 0.569], ["O", 0.0869, 0.9849, 0.4991]]}, "structure_after_r2scan": {"lattice_angstrom": [[11.115, 0.0, 0.0], [0.0, 11.115, 0.0], [0.0, 0.0, 31.694]], "sites_fractional": [["Ga", 0.9899, 0.9558, 0.4522], ["Ga", 0.2349, 0.2812, 0.4333], ["Ga", 0.0111, 0.5314, 0.4288], ["Ga", 0.2301, 0.733, 0.4396], ["Ga", 0.5211, 0.0281, 0.4378], ["Ga", 0.7388, 0.2365, 0.441], ["Ga", 0.4638, 0.4584, 0.4297], ["Ga", 0.7567, 0.7667, 0.4406], ["P", 0.1166, 0.3886, 0.3875], ["As", 0.3612, 0.127, 0.398], ["P", 0.1198, 0.8707, 0.3979], ["As", 0.3797, 0.6313, 0.3955], ["P", 0.6274, 0.3709, 0.3947], ["As", 0.8884, 0.118, 0.4032], ["P", 0.6266, 0.8835, 0.3959], ["As", 0.8661, 0.642, 0.3906], ["Ga", 0.0007, 0.2453, 0.3513], ["Ga", 0.242, 0.9984, 0.3525], ["Ga", 0.007, 0.7544, 0.3494], ["Ga", 0.2505, 0.5065, 0.3489], ["Ga", 0.4982, 0.2444, 0.3516], ["Ga", 0.7528, 0.0044, 0.353], ["Ga", 0.5111, 0.7554, 0.3511], ["Ga", 0.7436, 0.5017, 0.3505], ["P", 0.125, 0.125, 0.3069], ["As", 0.375, 0.375, 0.3069], ["P", 0.125, 0.625, 0.3069], ["As", 0.375, 0.875, 0.3069], ["P", 0.625, 0.125, 0.3069], ["As", 0.875, 0.375, 0.3069], ["P", 0.625, 0.625, 0.3069], ["As", 0.875, 0.875, 0.3069], ["Ga", 0.0044, 0.0, 0.263], ["Ga", 0.2456, 0.25, 0.263], ["Ga", 0.0044, 0.5, 0.263], ["Ga", 0.2456, 0.75, 0.263], ["Ga", 0.5044, 0.0, 0.263], ["Ga", 0.7456, 0.25, 0.263], ["Ga", 0.5044, 0.5, 0.263], ["Ga", 0.7456, 0.75, 0.263], ["P", 0.125, 0.375, 0.2192], ["As", 0.375, 0.125, 0.2192], ["P", 0.125, 0.875, 0.2192], ["As", 0.375, 0.625, 0.2192], ["P", 0.625, 0.375, 0.2192], ["As", 0.875, 0.125, 0.2192], ["P", 0.625, 0.875, 0.2192], ["As", 0.875, 0.625, 0.2192], ["Ga", 0.0044, 0.25, 0.1754], ["Ga", 0.2456, 0.0, 0.1754], ["Ga", 0.0044, 0.75, 0.1754], ["Ga", 0.2456, 0.5, 0.1754], ["Ga", 0.5044, 0.25, 0.1754], ["Ga", 0.7456, 0.0, 0.1754], ["Ga", 0.5044, 0.75, 0.1754], ["Ga", 0.7456, 0.5, 0.1754], ["P", 0.125, 0.125, 0.1315], ["As", 0.375, 0.375, 0.1315], ["P", 0.125, 0.625, 0.1315], ["As", 0.375, 0.875, 0.1315], ["P", 0.625, 0.125, 0.1315], ["As", 0.875, 0.375, 0.1315], ["P", 0.625, 0.625, 0.1315], ["As", 0.875, 0.875, 0.1315], ["Ga", 0.0105, 0.9938, 0.0844], ["Ga", 0.2472, 0.2434, 0.0878], ["Ga", 0.0052, 0.502, 0.087], ["Ga", 0.2508, 0.7438, 0.0863], ["Ga", 0.4999, 0.0036, 0.0874], ["Ga", 0.7542, 0.2397, 0.0899], ["Ga", 0.5066, 0.502, 0.0879], ["Ga", 0.7428, 0.7529, 0.0878], ["P", 0.133, 0.3726, 0.0451], ["As", 0.3624, 0.1126, 0.0404], ["P", 0.1294, 0.8573, 0.0399], ["As", 0.3842, 0.6236, 0.0401], ["P", 0.6288, 0.3635, 0.0514], ["As", 0.8766, 0.1224, 0.0398], ["P", 0.6247, 0.8861, 0.0434], ["As", 0.8589, 0.6164, 0.0443], ["Ga", 0.0057, 0.2634, 0.0], ["Ga", 0.269, 0.9546, 0.9925], ["Ga", 0.9704, 0.7505, 0.9988], ["Ga", 0.2677, 0.4747, 0.9995], ["Ga", 0.4989, 0.2538, 0.0084], ["Ga", 0.7044, 0.0371, 0.9977], ["Ga", 0.5074, 0.7659, 0.9984], ["Ga", 0.7589, 0.4499, 0.0023], ["O", 0.3974, 0.8605, 0.9689], ["O", 0.6476, 0.1917, 0.5577], ["Mg", 0.4768, 0.1793, 0.8627], ["O", 0.7631, 0.0095, 0.9436], ["Mg", 0.0114, 0.0533, 0.5491], ["O", 0.3597, 0.0425, 0.8671], ["O", 0.4832, 0.0535, 0.6058], ["O", 0.5953, 0.5495, 0.883], ["O", 0.0598, 0.4762, 0.6204], ["O", 0.9355, 0.2139, 0.5509], ["O", 0.2661, 0.0639, 0.6509], ["O", 0.5726, 0.4948, 0.6183], ["Mg", 0.9528, 0.2512, 0.7656], ["O", 0.9364, 0.7623, 0.7267], ["O", 0.1505, 0.663, 0.7916], ["O", 0.4871, 0.9393, 0.6767], ["O", 0.5778, 0.1972, 0.6992], ["O", 0.1225, 0.9567, 0.5856], ["Mg", 0.1675, 0.9075, 0.651], ["O", 0.7518, 0.8899, 0.8232], ["Mg", 0.8019, 0.4575, 0.7778], ["Zr", 0.7878, 0.284, 0.5774], ["O", 0.5996, 0.4674, 0.702], ["Zr", 0.2695, 0.3211, 0.7628], ["O", 0.8923, 0.1448, 0.8117], ["O", 0.6941, 0.8524, 0.7471], ["Mg", 0.4335, 0.4465, 0.6707], ["Mg", 0.4962, 0.1873, 0.7546], ["O", 0.455, 0.702, 0.5666], ["O", 0.8995, 0.5997, 0.8009], ["Zr", 0.103, 0.8529, 0.7504], ["Zr", 0.9654, 0.4004, 0.6749], ["O", 0.864, 0.7068, 0.5692], ["O", 0.0987, 0.9757, 0.7055], ["Zr", 0.9795, 0.5662, 0.5744], ["O", 0.3611, 0.9357, 0.5557], ["O", 0.6995, 0.3376, 0.8074], ["Mg", 0.4618, 0.6471, 0.8625], ["O", 0.8107, 0.3073, 0.6388], ["Mg", 0.3827, 0.8072, 0.7022], ["O", 0.7874, 0.766, 0.8933], ["Zr", 0.5157, 0.0591, 0.541], ["O", 0.6076, 0.1539, 0.4621], ["Mg", 0.7016, 0.3159, 0.6919], ["Mg", 0.9584, 0.7821, 0.9042], ["O", 0.3608, 0.2759, 0.9007], ["O", 0.0712, 0.1749, 0.9557], ["Mg", 0.2256, 0.6249, 0.9078], ["O", 0.8393, 0.4841, 0.8939], ["O", 0.2278, 0.9225, 0.7909], ["O", 0.3759, 0.2319, 0.8048], ["Mg", 0.2653, 0.0667, 0.5891], ["Mg", 0.2524, 0.0767, 0.8187], ["O", 0.0848, 0.4033, 0.8831], ["Zr", 0.9478, 0.0416, 0.9361], ["Zr", 0.8324, 0.7582, 0.7772], ["O", 0.0604, 0.6384, 0.884], ["Zr", 0.9887, 0.4952, 0.9293], ["Mg", 0.2323, 0.1511, 0.9118], ["Zr", 0.4372, 0.1271, 0.6654], ["O", 0.8555, 0.3457, 0.7251], ["O", 0.1341, 0.2703, 0.4806], ["O", 0.3798, 0.2954, 0.6421], ["Mg", 0.6936, 0.1697, 0.9179], ["Zr", 0.4858, 0.4152, 0.9221], ["O", 0.0652, 0.7531, 0.6395], ["O", 0.8797, 0.9429, 0.5609], ["O", 0.5837, 0.0747, 0.7859], ["O", 0.7676, 0.3108, 0.4924], ["O", 0.3247, 0.804, 0.6371], ["Mg", 0.7111, 0.1638, 0.8185], ["O", 0.1295, 0.6107, 0.4574], ["Zr", 0.3814, 0.8975, 0.9012], ["Zr", 0.0535, 0.5451, 0.8257], ["O", 0.4577, 0.8029, 0.7654], ["Zr", 0.9755, 0.3401, 0.5039], ["Mg", 0.7428, 0.5048, 0.5013], ["Mg", 0.3043, 0.7585, 0.8033], ["Mg", 0.5775, 0.2877, 0.5075], ["Mg", 0.2017, 0.5827, 0.7375], ["O", 0.6016, 0.7224, 0.955], ["O", 0.8419, 0.5603, 0.66], ["O", 0.0698, 0.4682, 0.5316], ["Mg", 0.6903, 0.9103, 0.8846], ["O", 0.3585, 0.3695, 0.459], ["O", 0.2012, 0.4297, 0.8075], ["O", 0.3465, 0.4679, 0.729], ["O", 0.9749, 0.9574, 0.8843], ["O", 0.9056, 0.4693, 0.4672], ["O", 0.1662, 0.537, 0.9584], ["O", 0.9748, 0.8766, 0.9625], ["Mg", 0.1958, 0.8674, 0.5336], ["O", 0.1428, 0.1739, 0.8567], ["O", 0.5217, 0.6854, 0.6969], ["O", 0.8707, 0.196, 0.9019], ["O", 0.6072, 0.1627, 0.9761], ["O", 0.976, 0.8577, 0.7972], ["O", 0.8496, 0.8768, 0.4722], ["O", 0.424, 0.1991, 0.523], ["Mg", 0.1715, 0.1365, 0.699], ["Mg", 0.9075, 0.9788, 0.8293], ["O", 0.3443, 0.1822, 0.7217], ["Mg", 0.2611, 0.3756, 0.8634], ["O", 0.1072, 0.2841, 0.6645], ["O", 0.5954, 0.303, 0.8924], ["O", 0.2867, 0.7538, 0.4938], ["Mg", 0.1995, 0.5903, 0.5154], ["O", 0.9076, 0.3899, 0.9784], ["O", 0.3573, 0.5164, 0.8928], ["Zr", 0.7207, 0.6276, 0.9223], ["Zr", 0.4811, 0.8603, 0.6116], ["Zr", 0.5843, 0.903, 0.7971], ["O", 0.3048, 0.7563, 0.8764], ["O", 0.9582, 0.378, 0.8101], ["O", 0.64, 0.7715, 0.6363], ["Mg", 0.2825, 0.3027, 0.5203], ["O", 0.3176, 0.5197, 0.6257], ["O", 0.1202, 0.6929, 0.5604], ["O", 0.3096, 0.4676, 0.5422], ["O", 0.573, 0.4618, 0.5215], ["O", 0.6105, 0.8882, 0.5559], ["O", 0.9132, 0.648, 0.9527], ["O", 0.5275, 0.8373, 0.8632], ["O", 0.4185, 0.6092, 0.8055], ["O", 0.2398, 0.9924, 0.9373], ["O", 0.4967, 0.9492, 0.4865], ["O", 0.058, 0.5188, 0.7081], ["O", 0.7146, 0.6858, 0.4897], ["Zr", 0.771, 0.8281, 0.535], ["Zr", 0.2193, 0.3541, 0.6185], ["O", 0.227, 0.747, 0.7184], ["O", 0.634, 0.0787, 0.8692], ["O", 0.6525, 0.472, 0.9593], ["Mg", 0.4416, 0.8102, 0.5171], ["Mg", 0.6244, 0.8471, 0.6933], ["Zr", 0.9846, 0.2558, 0.8571], ["Mg", 0.2177, 0.6699, 0.6197], ["Zr", 0.5181, 0.5986, 0.7541], ["Mg", 0.9787, 0.6637, 0.6811], ["O", 0.2111, 0.2329, 0.5734], ["O", 0.6858, 0.6089, 0.7718], ["O", 0.405, 0.3782, 0.9807], ["O", 0.1206, 0.2263, 0.7525], ["Mg", 0.6987, 0.4167, 0.8612], ["O", 0.8411, 0.4484, 0.5542], ["Zr", 0.6611, 0.5962, 0.6581], ["Mg", 0.9951, 0.8291, 0.5899], ["Zr", 0.4607, 0.527, 0.568], ["O", 0.082, 0.9742, 0.4986]]}, "definitions": "The barrier for holes is the channel's valence edge less the insulator's, and that for electrons is the insulator's conduction edge less the channel's. By our own rule, the glass's valence edge passes over one filled level for every 20 anions, which in oxides usually puts it 0.2 to 0.7 eV under the highest, and with nitrogen can put it further. Its conduction edge passes over up to as many empty levels that are spread over fewer than ten atoms.", "run_times": ["r²SCAN and HSE06 on the channel's crystal in our DFT code (8 atoms): 49 s on 16 vCPUs (AMD EPYC).", "melt, quench and vibrations of the glass with PET-MAD, 6 runs (113 atoms): 1,947 to 2,046 s each on 4 vCPUs (AMD EPYC).", "r²SCAN relaxation of the glass in our DFT code, 6 runs (113 atoms): 136 to 338 s each on 16 vCPUs (AMD EPYC, Intel Xeon).", "levels of the glass in our DFT code, once with HSE06 and twice with dielectric-dependent PBE0, 6 runs (113 atoms): 216 to 600 s each on 16 vCPUs (AMD EPYC, Intel Xeon).", "melt and quench of the insulator on the channel with PET-MAD, 10 runs (237 atoms): 766 to 2,568 s each on 16 vCPUs (AMD EPYC, Intel Xeon).", "r²SCAN relaxation of the stack in our DFT code, 10 runs (237 atoms): 173 to 738 s each on 16 vCPUs (AMD EPYC, Intel Xeon)."]}